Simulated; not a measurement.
{"formula": "Na4Ag3Br8", "space_group": "C2/m", "property": "Bader charges", "method": {"name": "r²SCAN+rVV10, with Bader's analysis of the density", "program": "our DFT code", "known_error": "In our tests on over 100 crystals, our DFT code's and VASP's mean charges of an element differed by 0.01 e in the median, and by about 0.3 e at most, in perchlorates, where our DFT code's match a calculation with all the electrons."}, "notes": ["Sites are numbered by element in the order of the structure's list, and are given only where an element's atoms differ by 0.05 e or more.", "A Bader charge is not an oxidation state: in a salt it's usually smaller, and in an alloy it also counts how the atoms share the space.", "Our own script averages the atoms' charges, and gives any maximum of the density on a bond between two like atoms of a non-metal or metalloid to those atoms.", "Electrons between the atoms, as in an electride, count as an atom's unless the density has a maximum there.", "The remaining notes are on the crystal's structure and ground state.", "Without a U, r²SCAN+rVV10 can turn an insulating oxide or halide with moments into a metal.", "r²SCAN+rVV10 can give a metal moments that are too large, or that the real one lacks, and can choose the wrong order."], "caution": "The crystal's structure or ground state is in some doubt; see the notes after the results.", "values": {"mean_charges_e": {"Na": 0.86, "Ag": 0.59, "Br": -0.65}, "charges_of_unlike_sites_e": {"Br1": -0.67, "Br2": -0.63, "Br3": -0.59, "Br4": -0.73}, "mean_basin_volumes_Å3": {"Na": 9.0, "Ag": 19.5, "Br": 35.1}}, "structure": {"cell": {"a": 11.24, "b": 11.495, "c": 8.053, "beta": 133.76}, "sites": [["Na", "2a", 0, 0, 0], ["Na", "2d", 0, 0.5, 0.5], ["Na", "4e", 0.25, 0.25, 0], ["Ag", "2b", 0, 0.5, 0], ["Ag", "4f", 0.25, 0.25, 0.5], ["Br", "4g", 0, 0.2481, 0], ["Br", "4h", 0, 0.2473, 0.5], ["Br", "4i", 0.2463, 0, 0.5052], ["Br", "4i", 0.2612, 0, 0.0046]], "relaxed_in": "r²SCAN+rVV10", "starting_structure": "a calculated one from the Alexandria database"}, "ground_state": {"method": "r²SCAN+rVV10", "program": "our DFT code", "energy_above_hull_meV_per_atom": 31, "magnetic_order": "ferromagnetic", "kind_of_order_is_decided_in_this_method": false}, "notes_on_the_results": {"notes": ["The remaining notes are on the crystal's structure and ground state.", "The magnetic order is undecided, since the lowest states are too close to rank with confidence."]}, "run_times": {"this_property": ["Our DFT code, r²SCAN+rVV10 single point with Bader charges (15 atoms, 6×6×6 k-mesh, spin-polarised): 74 s on 16 vCPUs (Intel Xeon)."]}}